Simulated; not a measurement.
{"formula": "Mg5Zn", "space_group": "Cm", "property": "Bader charges", "method": {"name": "r²SCAN, with Bader's analysis of the density", "program": "our DFT code", "known_error": "In our tests on over 100 crystals, our DFT code's and VASP's mean charges of an element differed by 0.01 e in the median, and by about 0.3 e at most, in perchlorates, where our DFT code's match a calculation with all the electrons."}, "notes": ["A Bader charge is not an oxidation state: in a salt it's usually smaller, and in an alloy it also counts how the atoms share the space.", "Our own script averages the atoms' charges, and gives any maximum of the density on a bond between two like atoms of a non-metal or metalloid to those atoms.", "Electrons between the atoms, as in an electride, count as an atom's unless the density has a maximum there."], "caution": "Some of these results are doubtful; see the notes after them.", "structure": {"cell": {"a": 11.32, "b": 3.19, "c": 7.203, "beta": 106.04}, "sites": [["Mg", "2a", 0, 0, 0], ["Mg", "2a", 0.0304, 0, 0.6028], ["Mg", "2a", 0.3106, 0, 0.6896], ["Mg", "2a", 0.359, 0, 0.2398], ["Mg", "2a", 0.6533, 0, 0.3377], ["Zn", "2a", 0.6998, 0, 0.9339]], "relaxed_in": "r²SCAN", "starting_structure": "a calculated one from the Alexandria database"}, "values": {"mean_charges_e": {"Mg": null, "Zn": -2.3}, "mean_basin_volumes_Å3": {"Mg": 12.8, "Zn": 38.3}, "electrons_outside_the_atoms_per_formula_unit": null}, "ground_state": {"method": "r²SCAN", "program": "our DFT code", "energy_above_hull_meV_per_atom": 41, "magnetic_order": "none"}, "notes_on_the_results": {"notes": ["The density has maxima away from the nuclei, whose 2.35 electrons per formula unit belong to no atom.", "Some are so faint that a small change of the density could remove them. Mg has +0.93 e with them and about +0.46 without, so its charge is not settled.", "The basins leave out 18% of the cell, where the density is under 0.001 electrons per bohr³ or belongs to no atom."]}, "run_times": {"this_property": ["Our DFT code, r²SCAN single point with Bader charges (6 atoms, 768 k-points): 61 s on 4 vCPUs (Intel Xeon)."]}}